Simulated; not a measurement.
{"formula": "Ba3LaIn4", "space_group": "P4/mmm", "property": "magnetic moments under pressure", "method": {"name": "r²SCAN, from cells of slightly less and more volume with the shape and atoms relaxed, at 0 K", "program": "dft", "known_error": "In our tests of r²SCAN on three strongly magnetic metals, the net moment's fall with pressure was within 12% of the measured one in two of them, but three times too small in YFe₂, and in 29 crystals whose d ln m/d ln V was 1 or more, another meta-GGA found no magnetic order in half, and typically differed by a factor of two in the rest."}, "caution": "The crystal's structure or ground state is in some doubt; see the notes after the results.", "structure": {"cell": {"a": 4.185, "c": 16.814}, "sites": [["Ba", "1a", 0, 0, 0], ["Ba", "2g", 0, 0, 0.2609], ["La", "1b", 0, 0, 0.5], ["In", "2h", 0.5, 0.5, 0.128], ["In", "2h", 0.5, 0.5, 0.3977]], "relaxed_in": "r²SCAN", "starting_structure": "a calculated one from the Alexandria database"}, "values": {"log_moment_slope_with_log_volume": 5.15, "hydrostatic_bulk_modulus_GPa": 28.2}, "ground_state": {"method": "r²SCAN", "program": "dft", "energy_above_hull_meV_per_atom": 50, "magnetic_order": "antiferromagnetic"}, "notes_on_the_results": {"notes": ["With 2% less and more volume (steps of 0.02 in ln V), and the shape and atoms relaxed, in the same magnetic order, the pressure changes by +0.59 and −0.54 GPa, which is a bulk modulus of 28.2 GPa. Each 1% of volume changes a by 0.36% and c by 0.29%.", "The integral of the spin density's size, which is 0.20 μB per atom, changes by −10.50% when squeezed and by +10.09% when stretched, so d ln m/d ln V is 5.15.", "The remaining notes are on the crystal's structure and ground state.", "Only some starts reach its moments, and DFT often gives such a metal moments that the real one lacks, so this one's may not be real."]}, "run_times": {"this_property": ["r²SCAN relaxation in a fixed cell, 5 runs (16 atoms, 144 k-points, spin-polarised): from 52 s to 84 s (both of those: 2 steps) on 16 vCPUs (Intel Xeon), summing to 5.8 min."]}}